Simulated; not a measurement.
{"material": "Ca(001) on HfSi(210) (FeB structure)", "family": "metal films on ceramics with which they would react", "design": {"metal": "Ca(001)", "substrate": "HfSi(210)"}, "interface": "Ca(001) on HfSi(210) (FeB structure)", "metal_structure": "fcc", "model": "A clean film on a clean face, at 0 K. It is strained to a common cell with at least six of its atoms to a layer, and never to a smaller one or a multiple of that, even where the two lattices match, so it usually meets the face at many different sites. The work of adhesion is the work to part them, or twice the metal's surface energy if that is less. The contact angle follows from it by the Young–Dupré equation.", "method": "r²SCAN+rVV10 with PAW at 450 eV, in the DFT code. The learned potential PET-MAD searched for the face's reconstruction and the film's placing, and DFT relaxed the lowest that it found, with the ceramic's lower half held and the film's outer layers rigid. There is no dipole correction. Each material's crystal and surface energy, and an insulator's band edges, were calculated once beforehand, and aren't among this design's timed runs.", "check_against_measurements": {"summary": "This method failed its check. On 45 pairs that would react, changes in the work of adhesion were 1.3 J/m² from those of liquid drops, mostly read at second hand, where 0.45 was allowed and predicting none gives 0.94. Under half of the large changes had the right sign. The drops' works were divided by 0.78, for temperature. A real drop lies on the products of its reaction, while this film lies on the unreacted crystal. The angle was not scored, and the height and any barrier are unchecked.", "properties": {}}, "warnings": ["To fit the cell, the film is strained by over 7% in one direction, far more than a thick film would hold. The work to part is that strained film's, while the metal's surface energy, which sets the contact angle and caps the work of adhesion, is the unstrained one."], "work_of_adhesion_J_per_m2": 1.1, "work_to_part_J_per_m2": 1.62, "work_to_part_before_sides_relax_J_per_m2": 1.8, "work_to_part_by_PET_MAD_J_per_m2": 1.48, "given_back_as_sides_relax_J_per_m2": {"film": 0.13, "ceramic": 0.05}, "contact_angle_degrees": 0, "metal_surface_energy_J_per_m2": 0.55, "ceramic_surface_energy_mean_of_both_faces_J_per_m2": 1.83, "first_layer_above_highest_ceramic_atom_angstrom": 2.31, "first_layer_to_nearest_ceramic_atom": {"Ca–Si": {"least_angstrom": 2.88, "mean_angstrom": 2.95, "film_atoms": 7, "film_atoms_near_the_least": 7, "near_means_within_angstrom": 0.35}, "Ca–Hf": {"least_angstrom": 3.3, "mean_angstrom": 3.46, "film_atoms": 7, "film_atoms_near_the_least": 7, "near_means_within_angstrom": 0.35}}, "in_the_top_angstrom_of_a_cell_of_the_bare_face": "4 Si and 4 Hf", "area_angstrom2": 106.2, "film_principal_strains": [0.0826, -0.0899], "angle_as_laid_between_film_shortest_in_plane_bond_and_face_shortest_repeat_degrees": 44.3, "k_mesh": [5, 2, 1], "crystals": ["HfSi is indexed in Pnma, with a = 6.851 Å, b = 3.763 Å, c = 5.215 Å, as DFT relaxed it. It started from the Crystallography Open Database's entry 1538648, which PET-MAD relaxed first."], "structure_relaxed_by_PET_MAD": {"cell_angstrom": [[0.0, 5.215, 0.0], [-20.356, 0.0, 0.0], [0.0, 0.0, 30.64]], "elements": ["Si", "Si", "Si", "Si", "Hf", "Hf", "Hf", "Hf", "Hf", "Hf", "Hf", "Hf", "Si", "Si", "Si", "Si", "Si", "Si", "Si", "Si", "Hf", "Hf", "Hf", "Hf", "Hf", "Hf", "Hf", "Hf", "Si", "Si", "Si", "Si", "Si", "Si", "Si", "Si", "Hf", "Hf", "Hf", "Hf", "Hf", "Hf", "Hf", "Hf", "Si", "Si", "Si", "Si", "Si", "Si", "Si", "Si", "Hf", "Hf", "Hf", "Hf", "Hf", "Hf", "Hf", "Hf", "Si", "Si", "Si", "Si", "Ca", "Ca", "Ca", "Ca", "Ca", "Ca", "Ca", "Ca", "Ca", "Ca", "Ca", "Ca", "Ca", "Ca", "Ca", "Ca", "Ca", "Ca", "Ca", "Ca", "Ca", "Ca", "Ca", "Ca", "Ca", "Ca", "Ca", "Ca"], "positions_angstrom": [[-3.288, 1.847, 5.501], [-13.466, 1.847, 5.501], [-8.377, 0.76, 5.5], [-18.555, 0.76, 5.5], [-0.654, 1.968, 5.914], [-10.832, 1.968, 5.914], [-5.743, 0.638, 5.914], [-15.921, 0.638, 5.914], [-2.696, 4.55, 6.354], [-12.874, 4.55, 6.354], [-7.785, 3.272, 6.354], [-17.963, 3.272, 6.354], [-5.093, 3.299, 6.201], [-15.271, 3.299, 6.201], [-10.182, 4.522, 6.202], [-0.004, 4.522, 6.202], [-6.068, 1.926, 8.158], [-16.246, 1.926, 8.158], [-0.979, 0.681, 8.158], [-11.157, 0.681, 8.158], [-8.472, 0.647, 8.307], [-18.65, 0.647, 8.307], [-3.383, 1.96, 8.307], [-13.561, 1.96, 8.307], [-5.453, 4.559, 8.819], [-15.63, 4.559, 8.819], [-0.364, 3.264, 8.819], [-10.542, 3.264, 8.819], [-7.851, 3.334, 8.979], [-18.029, 3.334, 8.979], [-2.762, 4.489, 8.979], [-12.94, 4.489, 8.979], [-8.795, 1.877, 10.65], [-18.963, 1.892, 10.686], [-3.7, 0.714, 10.687], [-13.877, 0.741, 10.666], [-1.007, 0.632, 10.858], [-11.191, 0.646, 10.859], [-6.103, 1.95, 10.859], [-16.269, 1.995, 10.854], [-8.148, 4.56, 11.377], [-18.314, 4.586, 11.386], [-3.051, 3.235, 11.391], [-13.227, 3.268, 11.395], [-0.364, 3.293, 11.511], [-10.546, 3.296, 11.504], [-5.458, 4.51, 11.514], [-15.628, 4.553, 11.509], [-1.313, 1.866, 13.35], [-11.485, 1.928, 13.363], [-6.423, 0.653, 13.36], [-16.566, 0.778, 13.328], [-3.727, 0.616, 13.376], [-13.882, 0.679, 13.329], [-8.796, 1.917, 13.295], [-18.974, 1.991, 13.38], [-0.67, 4.539, 13.816], [-10.864, 4.623, 13.794], [-5.793, 3.201, 13.807], [-15.911, 3.333, 13.824], [-3.106, 3.288, 14.172], [-13.256, 3.339, 14.207], [-8.243, 4.404, 14.192], [-18.343, 4.547, 14.155], [-19.159, 3.938, 16.828], [-16.611, 6.447, 16.277], [-13.338, 4.855, 16.66], [-24.558, 3.724, 16.819], [-21.849, 6.645, 16.338], [-30.988, 2.32, 16.225], [-27.332, 6.062, 16.324], [-19.075, 6.664, 19.603], [-16.197, 4.387, 19.497], [-13.238, 2.227, 19.55], [-24.78, 6.154, 19.59], [-21.903, 3.824, 19.584], [-30.692, 5.215, 19.377], [-27.691, 3.14, 19.432], [-19.038, 4.146, 22.366], [-16.13, 7.126, 22.366], [-13.222, 4.891, 22.366], [-24.854, 3.401, 22.366], [-21.946, 6.381, 22.366], [-30.67, 2.656, 22.366], [-27.762, 5.636, 22.366], [-19.038, 6.754, 25.14], [-16.13, 4.519, 25.14], [-13.222, 2.284, 25.14], [-24.854, 6.009, 25.14], [-21.946, 3.774, 25.14], [-30.67, 5.264, 25.14], [-27.762, 3.029, 25.14]]}, "structure_relaxed_by_DFT": {"cell_angstrom": [[0.0, 5.215, 0.0], [-20.356, 0.0, 0.0], [0.0, 0.0, 30.64]], "elements": ["Si", "Si", "Si", "Si", "Hf", "Hf", "Hf", "Hf", "Hf", "Hf", "Hf", "Hf", "Si", "Si", "Si", "Si", "Si", "Si", "Si", "Si", "Hf", "Hf", "Hf", "Hf", "Hf", "Hf", "Hf", "Hf", "Si", "Si", "Si", "Si", "Si", "Si", "Si", "Si", "Hf", "Hf", "Hf", "Hf", "Hf", "Hf", "Hf", "Hf", "Si", "Si", "Si", "Si", "Si", "Si", "Si", "Si", "Hf", "Hf", "Hf", "Hf", "Hf", "Hf", "Hf", "Hf", "Si", "Si", "Si", "Si", "Ca", "Ca", "Ca", "Ca", "Ca", "Ca", "Ca", "Ca", "Ca", "Ca", "Ca", "Ca", "Ca", "Ca", "Ca", "Ca", "Ca", "Ca", "Ca", "Ca", "Ca", "Ca", "Ca", "Ca", "Ca", "Ca", "Ca", "Ca"], "positions_angstrom": [[-3.288, 1.847, 5.501], [-13.466, 1.847, 5.501], [-8.377, 0.76, 5.5], [-18.555, 0.76, 5.5], [-0.654, 1.968, 5.914], [-10.832, 1.968, 5.914], [-5.743, 0.638, 5.914], [-15.921, 0.638, 5.914], [-2.696, 4.55, 6.354], [-12.874, 4.55, 6.354], [-7.785, 3.272, 6.354], [-17.963, 3.272, 6.354], [-5.093, 3.299, 6.201], [-15.271, 3.299, 6.201], [-10.182, 4.522, 6.202], [-0.004, 4.522, 6.202], [-6.068, 1.926, 8.158], [-16.246, 1.926, 8.158], [-0.979, 0.681, 8.158], [-11.157, 0.681, 8.158], [-8.472, 0.647, 8.307], [-18.65, 0.647, 8.307], [-3.383, 1.96, 8.307], [-13.561, 1.96, 8.307], [-5.453, 4.559, 8.819], [-15.63, 4.559, 8.819], [-0.364, 3.264, 8.819], [-10.542, 3.264, 8.819], [-7.851, 3.334, 8.979], [-18.029, 3.334, 8.979], [-2.762, 4.489, 8.979], [-12.94, 4.489, 8.979], [-8.85, 1.874, 10.637], [-19.018, 1.882, 10.677], [-3.757, 0.713, 10.68], [-13.933, 0.745, 10.654], [-1.067, 0.646, 10.865], [-11.25, 0.662, 10.865], [-6.162, 1.929, 10.868], [-16.332, 1.974, 10.865], [-8.216, 4.557, 11.358], [-18.381, 4.576, 11.364], [-3.121, 3.238, 11.362], [-13.299, 3.274, 11.363], [-0.435, 3.302, 11.513], [-10.621, 3.306, 11.5], [-5.532, 4.488, 11.52], [-15.7, 4.538, 11.505], [-1.434, 1.861, 13.33], [-11.592, 1.927, 13.346], [-6.543, 0.653, 13.339], [-16.678, 0.772, 13.331], [-3.856, 0.634, 13.354], [-13.999, 0.697, 13.292], [-8.921, 1.899, 13.259], [-19.103, 1.959, 13.356], [-0.773, 4.521, 13.799], [-10.964, 4.616, 13.763], [-5.893, 3.211, 13.798], [-16.006, 3.338, 13.803], [-3.214, 3.307, 14.112], [-13.354, 3.349, 14.152], [-8.35, 4.381, 14.153], [-18.449, 4.514, 14.116], [-19.283, 3.973, 16.814], [-16.75, 6.474, 16.257], [-13.456, 4.887, 16.607], [-24.553, 3.727, 16.798], [-21.921, 6.66, 16.278], [-31.016, 2.378, 16.208], [-27.373, 6.004, 16.283], [-19.096, 6.679, 19.576], [-16.244, 4.367, 19.42], [-13.265, 2.243, 19.504], [-24.798, 6.148, 19.562], [-21.934, 3.83, 19.54], [-30.722, 5.217, 19.294], [-27.707, 3.133, 19.371], [-19.03, 4.144, 22.312], [-16.122, 7.124, 22.312], [-13.214, 4.889, 22.312], [-24.846, 3.399, 22.312], [-21.938, 6.379, 22.312], [-30.662, 2.654, 22.312], [-27.754, 5.634, 22.312], [-19.03, 6.751, 25.086], [-16.122, 4.516, 25.086], [-13.214, 2.281, 25.086], [-24.846, 6.006, 25.086], [-21.938, 3.771, 25.086], [-30.662, 5.261, 25.086], [-27.754, 3.026, 25.086]]}, "work_of_adhesion_is_capped": "The calculated work to part is larger than the metal's own work of cohesion, so the work of adhesion is the latter. The work to part is the interface's, and a margin of under about 0.1 J/m² doesn't settle which would break first.", "notes_on_the_results": {"warnings": ["By PET-MAD's energies of known phases, these two would react, by 0.10 eV an atom. This is their contact before any new phase has grown."]}, "run_times": ["search of a film's placings with PET-MAD (92 atoms): 69 s on 16 vCPUs (AMD EPYC).", "r²SCAN+rVV10 relaxation of a slab, 5 runs (28 to 92 atoms): 20 to 398 s each on 16 vCPUs (AMD EPYC, Intel Xeon)."]}